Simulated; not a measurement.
{"formula": "MoSi", "space_group": "Pnma", "property": "relaxed structure and formation energy", "method": {"name": "r²SCAN", "program": "dft", "known_error": "On alloys and other crystals with few anions or none in our tests, it missed measured formation enthalpies by 0.05 eV per atom and volumes by 1.5% on average. Its competing phases and elements may have used any of our builds. Put on one zero, their energies agreed within 0.13 meV per atom in nine of ten, but about one magnetic run in fifty ended in another state."}, "notes": ["A learned potential took the relaxation's first steps, and DFT finished it. No distortion of lower symmetry was looked for, except any that an order of spins or orbitals brings, so the crystal may be unstable against one.", "The hull is built from a list of measured and predicted phases of these elements, in the same method. Most of those were relaxed by a learned potential and then loosely by DFT, which in a few left the potential's cell as it was.", "In our tests the cohesive energies of 22 transition metals missed by 0.4 eV per atom on average, and a compound carries its elements' errors in proportion.", "The states at the Fermi level are averaged over about 0.1 eV.", "The formation energy is relative to bcc Mo and diamond Si."], "structure": {"cell": {"a": 5.732, "b": 4.14, "c": 4.716}, "sites": [["Mo", "4c", 0.1788, 0.25, 0.1496], ["Si", "4c", 0.0485, 0.25, 0.6583]], "relaxed_in": "r²SCAN", "before_relaxation": {"source": "a calculated one from the Alexandria database", "space_group": "Pnma", "cell": {"a": 5.761, "b": 4.169, "c": 4.737}, "sites": [["Mo", "4c", 0.1788, 0.25, 0.1497], ["Si", "4c", 0.0489, 0.25, 0.6587]]}}, "values": {"formation_energy_eV_per_atom": -0.343, "energy_above_hull_meV_per_atom": 86, "cohesive_energy_eV_per_atom": 5.49, "band_gap_eV": 0.0, "states_at_fermi_level_per_eV_per_atom": 0.11, "unenhanced_sommerfeld_coefficient_mJ_per_K2_per_mol_of_atoms": 0.25, "density_g_per_cm3": 7.36, "volume_Å3_per_atom": 13.99, "magnetic_order": "none", "dimensions_of_bonding": 3, "is_polar": false, "nearest_neighbours_Å": {"Mo–Si": 2.43}, "neighbours": {"Mo": "7 Si at 2.43 to 2.61 Å and 8 Mo (2 at 3.02 and 6 at 3.24 Å)", "Si": "7 Mo at 2.43 to 2.61 Å and 2 Si at 2.61 Å"}, "lowest_mixture_of_other_formulas": [{"formula": "Mo5Si3", "space_group": "I4/mcm", "share_of_atoms": 0.571, "formation_energy_eV_per_atom": -0.399, "structure_is_from": "the Materials Project"}, {"formula": "MoSi2", "space_group": "I4/mmm", "share_of_atoms": 0.429, "formation_energy_eV_per_atom": -0.471, "structure_is_from": "the Materials Project"}], "energy_above_that_mixture_meV_per_atom": 86}, "notes_on_the_results": {"notes": ["Another structure of this formula, one from Alexandria in space group P4/nmm, lies 29 meV per atom below the crystal. That structure has a formation energy of −0.373 eV per atom and 13.9 Å³ per atom, and is listed with 4 atoms in its primitive cell. On its own mesh of k-points, that structure's gap is zero in r²SCAN.", "No lower state came from starting with parallel spins.", "It has no gap, as the valence and conduction bands overlap, by at least 0.45 eV."]}, "run_times": {"relaxation_and_ground_state": ["The learned potential PET-MAD, first guess at the structure, which DFT may not use (8 atoms): 10 s on 4 vCPUs (AMD EPYC).", "r²SCAN single point, 5 runs (8 atoms): from 7 s (280 k-points, light settings) to 13 s (840 k-points) on 4 vCPUs (AMD EPYC), summing to 47 s.", "r²SCAN relaxation (8 atoms, 336 k-points, 6 steps): 8 s on 16 vCPUs (AMD EPYC).", "r²SCAN single point with band energies, 2 runs (8 atoms, 420 k-points): 10 s (bands at 320 k-points) and 11 s (bands at 1,064 k-points) on 16 vCPUs (AMD EPYC).", "r²SCAN single point with band energies, 2 runs (8 atoms, 420 k-points): 10 s (bands at 17 k-points) and 10 s (bands at 22 k-points) on 4 vCPUs (AMD EPYC).", "Together these used 13 vCPU-minutes."]}}